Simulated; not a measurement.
{"formula": "V4Ru3Ir", "space_group": "Pmmm", "property": "optical response and colour of a metal", "method": {"name": "r²SCAN", "program": "dft", "known_error": "In our tests on 21 metals, its reflectance near 633 nm missed the measured one by 4 percentage points in the median, but by 19 to 28 in copper, TiN and AuAl₂, and in an earlier test by 38 in VN."}, "notes": ["The spectrum is that of independent particles, without local fields or spin–orbit coupling. The free electrons' damping isn't calculated, but taken as 0.1 eV. The transitions between bands are smeared by 0.1 eV, and their lifetimes, which would smooth peaks and dips, are left out.", "A reflectance is a flat surface's at normal incidence, and the colour is that of its mirror reflection in daylight. They and ε are means over polarisations. The film is free-standing and has that mean ε, and the sunlight is AM1.5G. The sphere is far smaller than the wavelength, and a value for a range is a mean over photon energy. The dip is the lowest clear local minimum from 390 to 750 nm, and its place is only rough.", "These are the figures of the magnetic order that is given, and can change much with that order. The plasma energy and colour can be far off if the moments are false.", "The lowest plasmon is taken as the first energy at which ε₁ rises through zero with an ε₂ under 2, or under 5 if that zero is sharp. The strongest peak of energy loss can lie far higher. Over 8 eV ε₁ often grazes zero, so the plasmon can be many eV wide, and another zero could have counted. Its energy hasn't been tested against measurement.", "The remaining notes are on the crystal's structure and ground state.", "r²SCAN can give a metal moments that are too large, or that the real one lacks, and can choose the wrong order."], "values": {"unscreened_plasma_energy_of_free_electrons_eV": 5.6, "least_unscreened_plasma_energy_over_polarisations_eV": 5.33, "polarisation_of_plasmon_and_onset": "none, as they are those of the mean ε", "lowest_plasmon_eV": 11.05, "interband_onset_eV": null, "reflectance_percent": {"450 nm": 59, "550 nm": 57, "633 nm": 58, "650 nm": 58}, "permittivity_at_633_nm": {"ε1": 5.9, "ε2": 32}, "dip_in_reflectance": {"wavelength_nm": 510, "reflectance_percent": 55}, "interband_ε2": {"0.5 eV": 56, "0.75 eV": 35, "1 eV": 30, "1.25 eV": 31, "1.5 eV": 30, "2 eV": 31, "3 eV": 35, "5 eV": 11}, "colour_CIELAB": {"L*": 80, "a*": 3, "b*": -2, "C*": 3}, "sunlight_absorbed_by_an_opaque_piece_percent": 37, "daylight_through_a_10_nm_film_percent": 15, "width_of_hyperbolic_range_eV": 0.0, "absorption_of_a_small_sphere_in_water_um2_per_um3": {"400 to 700 nm": 7.8, "700 to 1350 nm": 4.4}, "mean_interband_ε2_from_800_to_2500_nm": 34}, "structure": {"cell": {"a": 3.033, "b": 4.241, "c": 8.465}, "sites": [["V", "1a", 0, 0, 0], ["V", "1c", 0, 0, 0.5], ["V", "2r", 0, 0.5, 0.2461], ["Ru", "1f", 0.5, 0.5, 0], ["Ru", "2s", 0.5, 0, 0.251], ["Ir", "1h", 0.5, 0.5, 0.5]], "relaxed_in": "r²SCAN", "starting_structure": "a calculated one from the Alexandria database"}, "ground_state": {"method": "r²SCAN", "program": "dft", "energy_above_hull_meV_per_atom": 76, "magnetic_order": "ferromagnetic"}, "notes_on_the_results": {"notes": ["The free electrons' plasma energy is 5.60 eV (5.7 along a, 5.8 along b and 5.3 along c). The mean ε₁ first rises through zero at 1.37 eV, but with an ε₂ of 31 that is too damped to count as a plasmon. The lowest zero that is sharp, or has little loss, is the plasmon at 11.05 eV.", "Up to 8 eV, the mean ε₂ of the transitions between bands has a local peak of 36 at 2.9 eV. It is already over 1 at 0.3 eV, the lowest energy that is looked at, so no onset is given. A clear window, in which it stays under 1 just above the plasmon, is looked for only where the plasmon lies under 5 eV.", "The absorption of a small sphere of it in water has no strong, clear peak between 0.5 and 5 eV, but rises to 40 μm² per μm³ by 5 eV. The sphere's plasmon needs ε₁ near −3.5 and a small ε₂."]}, "run_times": {"this_property": ["r²SCAN single point with independent-particle optics (8 atoms, 800 k-points, 400-point k-mesh for the optics, 143 bands, k·p interpolation between the k-points, spin-polarised): 80 s on 16 vCPUs (Intel Xeon)."]}}